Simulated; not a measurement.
{"formula": "ScZrIn3", "space_group": "P2_1/c", "property": "plasma frequency and Fermi velocity", "method": {"name": "r²SCAN", "program": "The DFT code and BoltzTraP2 26.3.1", "known_error": "In our tests on 28 metals, its plasma frequencies missed the measured ones by 13% in the median and were mostly too high, most of all in the magnets Fe and FeSn, at 1.7 and 2.6 times the measured."}, "notes": ["BoltzTraP2 interpolated the bands from 2576 irreducible k-points. The sums over the Fermi surface are at 300 K, without spin–orbit coupling. The plasma frequency is Drude's, unscreened. All electrons are taken to have one mean free path λ, which isn't calculated. Correlations that make electrons heavier are left out."], "structure": {"cell": {"a": 7.714, "b": 6.186, "c": 10.844, "beta": 118.91}, "sites": [["Sc", "4e", 0.1123, 0.1189, 0.1614], ["Zr", "4e", 0.3114, 0.6238, 0.9829], ["In", "4e", 0.091, 0.6232, 0.1593], ["In", "4e", 0.2991, 0.1187, 0.9536], ["In", "4e", 0.4885, 0.6449, 0.7624]], "relaxed_in": "r²SCAN", "starting_structure": "a calculated one from the Alexandria database"}, "values": {"plasma_frequency_eV": 1.95, "rms_fermi_velocity_1e5_m_per_s": 2.37, "resistivity_times_mean_free_path_1e-16_ohm_m2": 33.9, "lowest_plasma_frequency_eV": 1.77, "highest_plasma_frequency_eV": 2.13, "resistivity_times_mean_free_path_along_best_axis_1e-16_ohm_m2": 28.8, "resistivity_times_mean_free_path_along_worst_axis_1e-16_ohm_m2": 39.5}, "ground_state": {"method": "r²SCAN", "program": "dft", "energy_above_hull_meV_per_atom": 57, "magnetic_order": "none"}, "notes_on_the_results": {"notes": ["The plasma frequency is 2.13 eV at 12° from a, 1.94 at 12° from the normal to the ab plane and 1.77 along b, with a root mean square of 1.95. On their own k-mesh, these sums have 0.59 states per eV and atom at the Fermi level.", "The resistivity times λ is 28.8 × 10⁻¹⁶ Ω m² at 9° from a, 34.9 at 9° from the normal to the ab plane and 39.5 along b, with a harmonic mean of 33.9."]}, "run_times": {"this_property": ["r²SCAN single point with band energies, 10 runs (20 atoms, 100 k-points): from 34 s (bands at 320 k-points) to 3.4 min (bands at 1,288 k-points) on 16 vCPUs, summing to 14 min.", "BoltzTraP2, band interpolation and Boltzmann transport, 5 runs (20 atoms, 11 bands): from 3 s (53 irreducible k-points) to 50 s (2,576 irreducible k-points) on 4 vCPUs (AMD EPYC), summing to 65 s.", "Together these used 3.8 vCPU-hours."]}}